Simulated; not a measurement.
{"formula": "Zr5Sn2Ge2", "space_group": "Cmce", "property": "Mössbauer parameters", "of": {"nucleus": "119Sn"}, "method": {"name": "r²SCAN", "program": "dft", "known_error": "In our tests its isomer shifts missed 27 measured ones by 0.12 mm/s on average, and its splittings were typically a quarter off, and too large for tin(II)."}, "notes": ["The parameters are for atoms at rest. Velocities are for the γ ray of 23.87 keV. The splitting has the sign of eQVzz, for the excited level's tabulated quadrupole moment Q of −132 mb (Stone, IAEA, INDC(NDS)-0833, 2021).", "The isomer shift is against CaSnO₃ or SnO₂, from the density at the nucleus by a straight line that is fitted to the measured shifts of 27 sites. How well it ranks similar crystals hasn't been tested.", "Spin–orbit coupling is left out, which can move the gradients at and beside Sn. In our tests it moved some heavy elements' by next to nothing, and Bi's in Bi₂Se₃ by over half."], "values": {"sites": {"Sn": {"isomer_shift_mm_per_s": 1.86, "quadrupole_splitting_mm_per_s": -1.27, "Vzz_1e21_V_per_m2": 14.9, "asymmetry": 0.43, "Vzz_axis": "at 88° to its shortest bond (to Zr)"}}}, "structure": {"cell": {"a": 14.331, "b": 7.393, "c": 7.299}, "sites": [["Zr", "4a", 0, 0, 0], ["Zr", "16g", 0.1255, 0.1673, 0.3307], ["Sn", "8d", 0.2108, 0, 0], ["Ge", "8f", 0, 0.13, 0.6297]], "relaxed_in": "r²SCAN", "starting_structure": "a calculated one from the Alexandria database"}, "ground_state": {"method": "r²SCAN", "program": "dft", "energy_above_hull_meV_per_atom": 84, "magnetic_order": "none"}, "notes_on_the_results": {"notes": ["By Löwdin's projections, Sn's valence shell holds 1.38 s and 3.11 p electrons, of which the p orbital along the axis of Vzz holds 0.94 electrons, and the two across it 1.08 each on average. These counts move charge from anions to cations, so they compare only between sites with like neighbours, and to about 0.03 electron. In our tests an imbalance of under 0.2 electron followed the gradient poorly. In a few test crystals an s electron was worth about +3.6 mm/s of shift, and a p electron −0.4."]}, "run_times": {"this_property": ["r²SCAN single point with electric field gradients, 2 runs (18 atoms): 10 s (256 k-points) and 41 s (560 k-points) on 16 vCPUs.", "r²SCAN single point (18 atoms, 256 k-points): 38 s on 16 vCPUs (Intel Xeon).", "Together these used 24 vCPU-minutes."]}}